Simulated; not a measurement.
{"formula": "K4Sc3GaO8", "space_group": "R-3m", "property": "refractive index and optical absorption", "method": {"name": "r²SCAN by independent particles, moved to HSE06's gap, without excitons, local fields, phonons or spin–orbit coupling", "program": "dft", "known_error": "In our tests on 54 crystals with direct gaps over 1.2 eV, it missed the refractive index measured below the gap by 3% on average, while Abbe numbers were about a quarter too high, and absorption near the edge was often only half the measured."}, "notes": ["The remaining notes are on the crystal's structure and ground state.", "The gap in r²SCAN is typically 20 to 30% too narrow, by our tests."], "structure": {"cell": {"a": 6.346, "c": 18.273}, "sites": [["K", "3a", 0, 0, 0], ["K", "9e", 0.5, 0, 0], ["Sc", "9d", 0.5, 0, 0.5], ["Ga", "3b", 0, 0, 0.5], ["O", "6c", 0, 0, 0.2258], ["O", "18h", 0.1623, 0.8377, 0.5589]], "relaxed_in": "r²SCAN", "starting_structure": "a calculated one from the Alexandria database"}, "values": {"refractive_index_at_long_wavelengths": 1.86, "electronic_permittivity": 3.45, "refractive_index_at_589_nm": 1.89, "refractive_index_at_589_nm_by_polarisation": {"across c": 1.92, "along c": 1.83}, "birefringence_at_long_wavelengths": 0.083, "birefringence_at_589_nm": 0.091, "abbe_number": 40, "onset_of_direct_absorption_at_1_per_μm_eV": 5.04, "onset_above_band_gap_eV": 0.07, "onset_of_direct_absorption_at_10_per_μm_eV": 5.96, "direct_absorption_at_589_nm_per_μm": 0, "efficiency_of_an_ideal_solar_cell_0.5_μm_thick_by_direct_absorption_percent": 0.0}, "ground_state": {"method": "r²SCAN", "program": "dft", "energy_above_hull_meV_per_atom": 65, "magnetic_order": "none"}, "notes_on_the_results": {"notes": ["Every transition is moved up by 1.08 eV, which makes the least direct gap 4.96 eV, as in HSE06. That is also its band gap. The calculated cell is nearly 4 copies of a smaller one, whose bands it folds together, so the least direct gap here may be an indirect gap of that smaller cell.", "The transition across r²SCAN's least direct gap, at Γ in this cell's folded zone, is allowed: its Kane energy 2|p|²/m is 1.43 eV, as a mean over polarisations (2.1 across c and 0.00 along c). That is summed over the 2 transitions within about 0.03 eV of the lowest.", "Some polarisation reaches 1 per μm at 5.00 eV, and at 5.18 eV all of them do, a spread of 0.18 eV. By axis, it is first reached at 5.00 eV across c and 5.18 eV along c.", "Up to 12 eV, the mean ε₂, smoothed by 0.1 eV, has peaks of 3.7 at 6.7 eV and 7.0 at 9.8 eV.", "The onsets share the error of HSE06's gap. In our tests on crystals other than halides to which it gave 4 to 6 eV, HSE06 missed 14 measured band gaps by 0.4 eV on average, nearly always too narrow, and 28 edges of absorption by as much, either way."]}, "run_times": {"this_property": ["HSE06 single point with band energies (16 atoms, 25 k-points, bands at 3 k-points): 16 s on 16 vCPUs (Intel Xeon).", "r²SCAN single point with independent-particle optics (16 atoms, 108 k-points, 127 bands, k·p interpolation between the k-points): 44 s on 4 vCPUs (Intel Xeon).", "r²SCAN single point with independent-particle optics (16 atoms, 108 k-points, 1 k-point for the optics, 43 empty bands): 13 s on 4 vCPUs (Intel Xeon).", "Together these used 8.1 vCPU-minutes."]}}